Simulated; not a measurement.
{"formula": "TlNiS", "space_group": "P2_1/c", "property": "optical response and colour of a metal", "method": {"name": "r²SCAN+rVV10", "program": "dft", "known_error": "In our tests on 21 metals, its reflectance near 633 nm missed the measured one by 4 percentage points in the median, but by 19 to 28 in copper, TiN and AuAl₂, and in an earlier test by 38 in VN."}, "notes": ["The spectrum is that of independent particles, without local fields or spin–orbit coupling. The free electrons' damping isn't calculated, but taken as 0.1 eV. The transitions between bands are smeared by 0.1 eV, and their lifetimes, which would smooth peaks and dips, are left out.", "A reflectance is a flat surface's at normal incidence, and the colour is that of its mirror reflection in daylight. They and ε are means over polarisations. The film is free-standing and has that mean ε, and the sunlight is AM1.5G. The sphere is far smaller than the wavelength, and a value for a range is a mean over photon energy."], "caution": "Some of these results are doubtful; see the notes after them.", "values": {"unscreened_plasma_energy_of_free_electrons_eV": null, "polarisation_of_plasmon_and_onset": "none, as they are those of the mean ε", "lowest_plasmon_eV": null, "interband_onset_eV": null, "reflectance_percent": {"450 nm": 43, "550 nm": 45, "633 nm": 44, "650 nm": 43}, "permittivity_at_633_nm": {"ε1": 7.4, "ε2": 14}, "interband_ε2": {"0.5 eV": 30, "0.75 eV": 26, "1 eV": 21, "1.25 eV": 18, "1.5 eV": 18, "2 eV": 15, "3 eV": 10, "5 eV": 6.7}, "colour_CIELAB": {"L*": 73, "a*": -3, "b*": 2, "C*": 3}, "sunlight_absorbed_by_an_opaque_piece_percent": 54, "daylight_through_a_10_nm_film_percent": 29, "width_of_hyperbolic_range_eV": 0.0, "absorption_of_a_small_sphere_in_water_um2_per_um3": {"400 to 700 nm": 17, "700 to 1350 nm": 5.0}, "mean_interband_ε2_from_800_to_2500_nm": 22}, "structure": {"cell": {"a": 6.108, "b": 6.221, "c": 7.49, "beta": 119.95}, "sites": [["Tl", "4e", 0.1428, 0.0935, 0.3634], ["Ni", "4e", 0.4605, 0.6475, 0.3868], ["S", "4e", 0.3649, 0.6485, 0.6292]], "relaxed_in": "r²SCAN+rVV10", "starting_structure": "a calculated one from the Alexandria database"}, "ground_state": {"method": "r²SCAN+rVV10", "program": "dft", "energy_above_hull_meV_per_atom": 52, "magnetic_order": "none"}, "notes_on_the_results": {"notes": ["In this method it is a semimetal, whose few free carriers depend on how the Fermi level is smeared. Their plasma energy comes out about 0.5 eV (0.6 at 25° from a, 0.5 at 55° from c and 0.4 along b), which is too rough to count as a value, and the plasmon gets none either.", "Up to 8 eV, the mean ε₂ of the transitions between bands has a local peak of 29 at 0.6 eV. It is already over 1 at 0.3 eV, the lowest energy that is looked at, so no onset is given.", "At 633 nm, depending on the polarisation, the reflectance runs from 41 to 45%, a contrast of 4 points.", "The absorption of a small sphere of it in water has no strong, clear peak between 0.5 and 5 eV, but rises to 49 μm² per μm³ by 5 eV. The sphere's plasmon needs ε₁ near −3.5 and a small ε₂.", "From 5.51 eV to 6.11 eV, ε₁ is negative for one polarisation and positive for another, and that is the widest of several such stretches. But to count as hyperbolic it has to be larger in size than ε₂ in both, and no such range is 0.05 eV wide. Within that stretch it comes nearest at 5.73 eV, where ε is −1.7 + 8.1i at 9° from a and 1.5 + 7.0i nearly perpendicular to the ab plane.", "The remaining notes are on the crystal's structure and ground state.", "The crystal's strongest bonds, judged by their lengths, formed layers before its relaxation, and now form a three-dimensional network.", "The ground state's bands, in r²SCAN+rVV10, touch or overlap only slightly, and that functional can close a real gap."]}, "run_times": {"this_property": ["r²SCAN+rVV10 single point with independent-particle optics (12 atoms, 252 k-points, 165 bands, k·p interpolation between the k-points): 65 s on 16 vCPUs (Intel Xeon)."]}}